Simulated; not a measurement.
{"series": "Capture at the (-1/-2) level of N_Ge in germanium, alone and with a neighbouring defect", "what_changes": "the neighbour", "about": "These values are gathered from the members' own records, and the series may have further members that aren't given here. A pair of members is compared in the methods that have both. The methods disagree on it if two put it in opposite orders, each by more than any stated margin, and it's otherwise too close to tell if one is within that margin. Signs are counted likewise. A percentage is null where the mean size is within the margin. Agreement between methods doesn't show that they're right.", "quantities": [{"quantity": "the level above the valence band, in eV", "methods_and_checks": ["DFT, in supercells of 120 to 224 sites, with the screened hybrid HSE06, r²SCAN with 1/ε∞ of exact exchange (DD-r²SCAN), the middle-range hybrid HISS and plain r²SCAN. Each has its own band edges and its own curves, along the line between the two charges' minima. A small v is a vacancy. HSE06's levels passed their lab check, missing 55 measured ones, mostly in Si, Ge and GaN, by 0.13 eV on average (10% of the gap), while HISS's and r²SCAN's failed it. HSE06's differences within a host missed by 0.14 eV, nearly their own mean size, its only three in oxides were about 0.4 eV too shallow, and no gate oxide or silicon nitride was checked."], "members": [{"member": "N_Ge–v_Ge", "note": "Its own record has further notes.", "HSE06": 0.44, "DD-r²SCAN": 0.37, "HISS": 0.58}, {"member": "Al_Ge–N_Ge", "note": "-1 is never the stable charge. Its own record has further notes.", "HSE06": 0.52, "DD-r²SCAN": 0.5, "HISS": 0.74}, {"member": "Ga_Ge–N_Ge", "note": "Its own record has further notes.", "HSE06": 0.72, "DD-r²SCAN": 0.65, "HISS": 0.73}]}, {"quantity": "the mean of the two charges' relaxation energies, in eV", "methods_and_checks": ["DFT, in supercells of 120 to 224 sites, with the screened hybrid HSE06, r²SCAN with 1/ε∞ of exact exchange (DD-r²SCAN), the middle-range hybrid HISS and plain r²SCAN. Each has its own band edges and its own curves, along the line between the two charges' minima. A small v is a vacancy. These missed their lab check: 20 in HSE06, mostly in GaN, were too large by 0.17 eV on average (53% of their mean), as an offset and not a factor, though changes within a host were good to 28%."], "members": [{"member": "N_Ge–v_Ge", "note": "Its own record has further notes."}, {"member": "Al_Ge–N_Ge", "note": "-1 is never the stable charge. Its own record has further notes."}, {"member": "Ga_Ge–N_Ge", "note": "Its own record has further notes. HSE06's, DD-r²SCAN's and HISS's rest on an extended curve."}]}, {"quantity": "the classical barrier to capturing an electron, in eV, where the level is in the gap and the curves give one under 2.5", "methods_and_checks": ["DFT, in supercells of 120 to 224 sites, with the screened hybrid HSE06, r²SCAN with 1/ε∞ of exact exchange (DD-r²SCAN), the middle-range hybrid HISS and plain r²SCAN. Each has its own band edges and its own curves, along the line between the two charges' minima. A small v is a vacancy. These missed their lab check: half of 16 in HSE06 were 0.12 to 2.3 eV where the measured activation energy is under 0.09, so a high one doesn't show that the real capture is slow."], "members": [{"member": "N_Ge–v_Ge", "note": "Its own record has further notes. HISS's rests on an extended curve."}, {"member": "Al_Ge–N_Ge", "note": "-1 is never the stable charge. Its own record has further notes.", "HSE06": 0.0, "DD-r²SCAN": 0.0, "HISS": 0.0, "r²SCAN": 0.03}, {"member": "Ga_Ge–N_Ge", "note": "Its own record has further notes.", "HISS": 0.04}]}, {"quantity": "the classical barrier to capturing a hole, in eV, where the level is in the gap and the curves give one under 2.5", "methods_and_checks": ["DFT, in supercells of 120 to 224 sites, with the screened hybrid HSE06, r²SCAN with 1/ε∞ of exact exchange (DD-r²SCAN), the middle-range hybrid HISS and plain r²SCAN. Each has its own band edges and its own curves, along the line between the two charges' minima. A small v is a vacancy. These missed their lab check: half of 16 in HSE06 were 0.12 to 2.3 eV where the measured activation energy is under 0.09, so a high one doesn't show that the real capture is slow."], "members": [{"member": "N_Ge–v_Ge", "note": "Its own record has further notes. HSE06's is not found, as the level stops moving."}, {"member": "Al_Ge–N_Ge", "note": "-1 is never the stable charge. Its own record has further notes. HSE06's, DD-r²SCAN's, HISS's and r²SCAN's rest on an extended curve.", "HSE06": 0.01, "DD-r²SCAN": 0.02, "r²SCAN": 0.01}, {"member": "Ga_Ge–N_Ge", "note": "Its own record has further notes. HSE06's, DD-r²SCAN's and HISS's rest on an extended curve.", "HSE06": 0.07}]}]}